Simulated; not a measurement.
{"formula": "Ti10Ge3Sb3", "space_group": "P-62m", "property": "magnetic moments under pressure", "method": {"name": "r²SCAN, from cells of slightly less and more volume with the shape and atoms relaxed, at 0 K", "program": "dft", "known_error": "In our tests of r²SCAN on three strongly magnetic metals, the net moment's fall with pressure was within 12% of the measured one in two of them, but three times too small in YFe₂, and in 29 crystals whose d ln m/d ln V was 1 or more, another meta-GGA found no magnetic order in half, and typically differed by a factor of two in the rest."}, "notes": ["The values leave out spin–orbit coupling."], "caution": "Some of these results are doubtful; see the notes after them.", "values": {"log_moment_slope_with_log_volume": null, "hydrostatic_bulk_modulus_GPa": 125}, "structure": {"cell": {"a": 7.784, "c": 5.31}, "sites": [["Ti", "3f", 0.2582, 0, 0], ["Ti", "3g", 0.7672, 0, 0.5], ["Ti", "4h", "1/3", "2/3", 0.2384], ["Ge", "3f", 0.6189, 0, 0], ["Sb", "3g", 0.3995, 0, 0.5]], "relaxed_in": "r²SCAN", "starting_structure": "a calculated one from the Alexandria database"}, "ground_state": {"method": "r²SCAN", "program": "dft", "energy_above_hull_meV_per_atom": 59, "magnetic_order": "ferromagnetic", "kind_of_order_is_decided_in_this_method": false}, "notes_on_the_results": {"notes": ["With 2% less and more volume (steps of 0.02 in ln V), and the shape and atoms relaxed, in the same magnetic order, the pressure changes by +2.63 and −2.36 GPa, which is a bulk modulus of 125 GPa. Each 1% of volume changes a by 0.31% and c by 0.38%.", "The integral of the spin density's size, which is 0.14 μB per atom, changes by −5.39% when squeezed and by −16.35% when stretched. Those make no single slope, as where the spin state changes. The squeezed side alone gives a d ln m/d ln V of 2.70 and the stretched side −8.17, and neither counts as a result.", "Its elastic constants didn't settle whether the structure is mechanically stable, and these results are for it with its symmetry kept.", "The remaining notes are on the crystal's structure and ground state.", "The magnetic order is undecided, since the lowest states are too close to rank with confidence. DFT often gives a metal weak moments that the real one lacks, so this one's may not be real."]}, "run_times": {"this_property": ["r²SCAN relaxation in a fixed cell, 5 runs (16 atoms, 490 k-points, spin-polarised): from 1.8 min (5 steps) to 4.3 min (7 steps) on 16 vCPUs (Intel Xeon), summing to 16 min."]}}